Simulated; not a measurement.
{"formula": "Na4GaBr5", "space_group": "C2/m", "property": "electric field gradients and quadrupole couplings", "method": {"name": "r²SCAN+rVV10", "program": "dft", "known_error": "In our tests on 74 crystals, 83 quadrupole couplings of various elements lay typically 10% from the measured ones, and within 25% four times in five, though small ones can be far off."}, "notes": ["The gradients are for atoms at rest. Vzz is the tensor's principal value of largest size. A coupling is the size of eQVzz/h, for the isotope's tabulated quadrupole moment Q (Stone, IAEA, INDC(NDS)-0833, 2021). A site's number counts its element's sites in the structure's order.", "The remaining notes are on the crystal's structure and ground state.", "The gap of a halide in r²SCAN+rVV10 is typically 25 to 35% too narrow, by our tests."], "values": {"sites": {"Na1": {"Vzz_1e21_V_per_m2": 0.148, "asymmetry": 0.11, "isotope": "23Na", "quadrupole_coupling_size_MHz": 0.371, "highest_NQR_line_MHz": 0.186}, "Na2": {"Vzz_1e21_V_per_m2": -0.09, "asymmetry": 0.47, "isotope": "23Na", "quadrupole_coupling_size_MHz": 0.225, "highest_NQR_line_MHz": 0.117}, "Ga": {"Vzz_1e21_V_per_m2": 0.42, "asymmetry": 0.6, "isotope": "69Ga", "quadrupole_coupling_size_MHz": 1.76, "highest_NQR_line_MHz": 0.93}, "Br1": {"Vzz_1e21_V_per_m2": -0.182, "asymmetry": 0.7, "Vzz_axis": "at 76° to its shortest bond (to Na)", "isotope": "79Br", "quadrupole_coupling_size_MHz": 1.36, "highest_NQR_line_MHz": 0.732}, "Br2": {"Vzz_1e21_V_per_m2": 2.12, "asymmetry": 0.36, "Vzz_axis": "along its bonds to Ga and Na", "isotope": "79Br", "quadrupole_coupling_size_MHz": 15.8, "highest_NQR_line_MHz": 8.07}, "Br3": {"Vzz_1e21_V_per_m2": 2.29, "asymmetry": 0.79, "Vzz_axis": "at 46° to its shortest bond (to Na)", "isotope": "79Br", "quadrupole_coupling_size_MHz": 17.1, "highest_NQR_line_MHz": 9.38}}}, "structure": {"cell": {"a": 14.045, "b": 4.202, "c": 10.39, "beta": 119.69}, "sites": [["Na", "4i", 0.2033, 0, 0.7958], ["Na", "4i", 0.4039, 0, 0.6022], ["Ga", "2a", 0, 0, 0], ["Br", "2c", 0, 0, 0.5], ["Br", "4i", 0.2032, 0, 0.3095], ["Br", "4i", 0.3929, 0, 0.1064]], "relaxed_in": "r²SCAN+rVV10", "starting_structure": "a calculated one from the Alexandria database"}, "ground_state": {"method": "r²SCAN+rVV10", "program": "dft", "energy_above_hull_meV_per_atom": 50, "magnetic_order": "none"}, "notes_on_the_results": {"notes": ["By Löwdin's projections, Br1's p orbital along the axis of Vzz holds 1.92 electrons, and the two across it 1.92 each on average; Br2's p orbital along the axis of Vzz holds 1.84 electrons, and the two across it 1.91 each on average; Br3's p orbital along the axis of Vzz holds 1.83 electrons, and the two across it 1.88 each on average. These counts move charge from anions to cations, so they compare only between sites with like neighbours, and to about 0.03 electron. In our tests an imbalance of under 0.2 electron followed the gradient poorly."]}, "run_times": {"this_property": ["r²SCAN+rVV10 single point with electric field gradients (10 atoms, 144 k-points): 8 s on 16 vCPUs (Intel Xeon).", "r²SCAN+rVV10 single point (10 atoms, 144 k-points): 8 s on 16 vCPUs (Intel Xeon).", "Together these used 4.3 vCPU-minutes."]}}